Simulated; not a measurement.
{"formula": "TlCdBr2Cl", "space_group": "P4/mmm", "property": "orbital make-up of the electronic states", "method": {"name": "r²SCAN+rVV10, with Löwdin's projections of the states", "program": "our DFT code", "known_error": "In our tests on 61 crystals, our DFT code and VASP agreed within 0.05 eV on a centre and 1 point on a share nine times in ten, but another choice of orbitals often changes a share by 10 to 60% of itself, and typically moves a centre by 0.1 eV, or by 0.3 for an early metal's d and 0.7 for a metal's p."}, "notes": ["Our DFT code projects the states on free atoms' orbitals, made orthogonal by Löwdin's method, and our own script averages over energy, so counts and shares are approximate.", "A shell's centre is the mean energy of the middle 80% of its filled states, over all its element's atoms, and its marks are the means around their 10% and 90% points. Its count includes its share of the bonds, so a formally empty shell has one too.", "In our tests against measurement (in arXiv:1505.05245 and arXiv:2007.11150), r²SCAN put the d states of Zn and Cd 1.6 to 3.2 eV too high.", "Energies are from the valence-band top, and states are counted down to −17 eV. A shell may have gaps between its marks, so its centre is a mean and needn't be a level. Weight in a distant band can pull a mark far out, and the centre too.", "The shares of the highest filled and the lowest empty state are means over any states that are degenerate with them. Those within 0.3 eV can differ, since a flatter band nearby can outweigh that state.", "These states are calculated without spin–orbit coupling, which would split Br 4p and Tl 6p.", "The remaining notes are on the crystal's structure and ground state.", "Without spin–orbit coupling, the gap in r²SCAN+rVV10 of a halide of Tl or Pb is typically about 10% too narrow."], "caution": "Some of these results are doubtful; see the notes after them.", "structure": {"cell": {"a": 5.442, "c": 5.101}, "sites": [["Tl", "1a", 0, 0, 0], ["Cd", "1d", 0.5, 0.5, 0.5], ["Br", "2e", 0, 0.5, 0.5], ["Cl", "1c", 0.5, 0.5, 0]], "relaxed_in": "r²SCAN+rVV10", "starting_structure": "a calculated one from the Alexandria database"}, "values": {"filled_shells": {"Tl 6s": {"electrons_per_atom": 2.0, "centre_eV": -3.58, "lower_mark_eV": -4.1, "upper_mark_eV": -1.1}, "Tl 6p": {"electrons_per_atom": 0.7, "centre_eV": null, "lower_mark_eV": null, "upper_mark_eV": -0.9}, "Cd 4d": {"electrons_per_atom": 10.0, "centre_eV": -7.24, "lower_mark_eV": -7.6, "upper_mark_eV": -6.8}, "Br 4p": {"electrons_per_atom": 5.6, "centre_eV": -1.32, "lower_mark_eV": -3.5, "upper_mark_eV": -0.4}, "Cl 3p": {"electrons_per_atom": 5.7, "centre_eV": -1.73, "lower_mark_eV": -4.0, "upper_mark_eV": -0.6}}, "shares_within_0.3_eV_of_the_valence_band_top_percent": {"Br 4p": 78, "Cl 3p": 15, "Cd 4d": 5, "the rest": 1}, "shares_within_0.3_eV_of_the_conduction_band_bottom_percent": {"Br 4p": 3, "Cl 3p": 1, "the rest": 95}, "shares_of_the_highest_filled_state_percent": {"Br 4p": 91, "Cd 4d": 9}, "shares_of_the_lowest_empty_state_percent": {"Tl 6s": 1, "the rest": 99}}, "ground_state": {"method": "r²SCAN+rVV10", "program": "our DFT code", "energy_above_hull_meV_per_atom": 80, "magnetic_order": "none"}, "notes_on_the_results": {"notes": ["Part of Tl 6p lies far down, among the s bands, which pull its lower mark down to −14.0 eV, and can pull its centre too, which comes out at −3.69 eV, so neither is given as a value.", "The rest of the states lies in shells that aren't named, such as most elements' outer s, or in no orbital, as between the atoms. At the conduction-band bottom it is so large that the named shells are a poor description. Most metals' empty p shells aren't projected on, so their neighbours' counts and shares take in part of that weight."]}, "run_times": {"this_property": ["Our DFT code, r²SCAN+rVV10 single point with density of states (5 atoms, 5×5×5 k-mesh, 1,100-point k-mesh for the density of states): 10 s on 16 vCPUs (Intel Xeon)."]}}